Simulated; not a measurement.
{"formula": "CsTa3O6(SeO3)2", "space_group": "P-3m1", "property": "an insulator's quasiparticle gap, as photoemission measures it", "method": {"name": "a repeat of G₀W₀, starting from the crystal as relaxed in r²SCAN", "program": "VASP 6.6.1", "settings": {"start": "r²SCAN"}, "as_run": ["G₀W₀ was repeated only on a coarser k-mesh and with the smaller bases, with no estimate of the repeat's own error. The corrections for finer meshes and for the largest basis are our DFT code's in both results, and are unchecked."], "by_quantity": ["band gap, least direct gap: G₀W₀ from r²SCAN"], "the_first_calculation_in_general": "One step of many-body perturbation theory corrects a starting functional's band edges for screened exchange and correlation. Excitons, phonons and spin–orbit coupling, which usually lower absorption edges, are left out. Started from r²SCAN it averaged 0.1 eV above 24 simple solids' measured gaps, and started from HSE06 0.3, scattering by 0.2. From r²SCAN, shallow filled d levels left gaps too narrow, by 1.4 eV in CuCl and 0.5 in ZnO, probably partly because our basis is incomplete. Our DFT code calculates the quasiparticle levels. Our own scripts extrapolate them in plane waves and k-points, interpolate the corrections onto the crystal's denser bands, and for heavy atoms may estimate spin–orbit coupling from its effect in r²SCAN."}, "caution": "Some of these results are doubtful; see the notes after them.", "values": {"band_gap_by_G₀W₀_from_r²SCAN_in_eV": 4.75, "least_direct_gap_by_G₀W₀_from_r²SCAN_in_eV": 4.76, "excess_of_the_least_direct_gap_over_the_band_gap_by_G₀W₀_from_r²SCAN_in_eV": 0}, "structure": {"cell": {"a": 5.549, "c": 10.662}, "sites": [["Cs", "1a", 0, 0, 0], ["Ta", "1b", 0, 0, 0.5], ["Ta", "2d", "1/3", "2/3", 0.3016], ["Se", "2d", "1/3", "2/3", 0.7501], ["O", "6i", 0.1658, 0.8342, 0.3918], ["O", "6i", 0.4925, 0.5075, 0.8233]], "relaxed_in": "r²SCAN", "starting_structure": "a measured one from the Crystallography Open Database"}, "notes_on_the_results": {"notes": ["VASP repeated G₀W₀ from r²SCAN on the ground state's structure, with its own PAW files, on 4 k-points. A band edge lies off that mesh, so the two codes are taken to differ there as they do on it. VASP also repeated the runs that extrapolate the basis, up to a cutoff of 165 eV in the screening, on a coarse mesh. The corrections for finer meshes and higher cutoffs are our DFT code's.", "Band gap by G₀W₀: 4.75 eV with VASP's runs in place of those of our DFT code, against 4.73 from our DFT code alone.", "G₀W₀ was repeated only on a coarser k-mesh and with the smaller bases, with no estimate of the repeat's own error. The corrections for finer meshes and for the largest basis are our DFT code's in both results, and are unchecked."]}, "run_times": {"this_calculation": ["VASP, G₀W₀@r²SCAN quasiparticle energies with their ground state, 2 runs (18 atoms, 4 k-points): 5.2 min (784 bands, 105 eV screening cutoff) and 5.6 min (736 bands, 100 eV screening cutoff) on 16 vCPUs.", "VASP, G₀W₀@r²SCAN quasiparticle energies with their ground state (18 atoms, 4 k-points, 1,440 bands, 165 eV screening cutoff): 7.9 min on 60 vCPUs (Intel Xeon).", "Together these used 11 vCPU-hours."]}}